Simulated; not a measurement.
{"step": "CH2CHCHCH2O* → CH2CHCCH2O* + H*", "face": "Ru(10-11)", "about": "Part of a network of reactions for the thermal atomic layer deposition of Ru on itself. The slab was cut from the crystal at rev-vdW-DF2's lattice (a = 2.711, c = 4.276 Å), and is 6.5 Å thick, with its lowest 50% of atoms held. In rev-vdW-DF2 its surface energy is 10% above that of the lowest face that was tried, (0001). In rev-vdW-DF2's tests of this slab with Cl, CO and an adatom, a finer k-mesh than the energies' moved an energy of adsorption by up to 0.02 eV (1.0%), a wider cell (where the site was the same) by 0.008 eV (0.4%), and more held layers by 0.09 eV (4.8%), where the percentages are of those energies' mean size.", "method": "Plane-wave PAW DFT in our DFT code. rev-vdW-DF2 made the structures and vibrations, from starts that learned potentials proposed, and r²SCAN+rVV10, optB88-vdW and RPBE are single points on those structures. optB88-vdW is close kin to rev-vdW-DF2, so their agreement shows little, and RPBE has no dispersion, so it binds large fragments too weakly. A star marks what is adsorbed. Each fragment is alone in its cell on a clean face, where a film that grows is crowded and rough. Energies are electronic, with no zero-point energy unless they say so. The slab is Ru56, with its lowest 28 atoms held, in a cell of 0.93 nm² by 22.5 Å, with a dipole correction. Its k-mesh is 2×2 shifted for structures and 3×3 for energies, which are extrapolated from a Gaussian smearing of 0.2 eV. Each energy had a search for lower electronic states. rev-vdW-DF2's also tested for a magnet, and the other methods have spin only where it found one. Wavenumbers are with the slab held still, so by the reduced mass the stretch of a bond to one of its atoms is too low, by up to about half where that atom is much the lighter. Reactants and products are each at their lowest found, and apart, from runs that aren't among those timed here. Atoms count as bonded within 1.22 times the sum of their covalent radii plus 0.1 Å, and hollows of different stacking aren't told apart.", "search": "The learned potential PET-MAD began 18 scans and 40 guesses with the bonds half made, and refined the lowest, which it also tried at 24 other places. Another learned potential climbed from 32 copies of the lowest tops. DFT tried 2 of the lowest paths, and a lower one may exist. Moves between sites and conformers are taken to be faster than the step. One calculator jumped between all these structures, which is the likely cause of any warning on its trajectory's energy.", "known_errors": ["Against 15 barriers of small molecules on Ru, Rh, Ir and NiAl, derived from measurements (three are those of functionals that match molecular beams, one of them RPBE), the mean absolute error was 0.41 eV (46% of the mean size) in rev-vdW-DF2, 0.50 (55%) in r²SCAN+rVV10, 0.35 (39%) in optB88-vdW and 0.16 (18%) in RPBE. On average rev-vdW-DF2 put the 7 from the gas 0.56 eV (77%) too low, the 5 splittings on the surface 0.29 eV (31%) too low and the 3 recombinations 0.28 eV (22%) too high. In rev-vdW-DF2, 29 differences between them of over 0.2 eV (0.87 on average) were 58% off, and 86% had the right sign. So rev-vdW-DF2 missed our pass mark (0.2 eV and 25%, with differences under 50% off and 85% right in sign). RPBE met it. Trends between faces are barely tested. No measured case had a halogen, a precursor or a large ligand, or was on Mo or a silicide.", "A random 162 steps were searched again on PET-MAD alone, about three times as hard and from another seed. In rev-vdW-DF2 its top was over 0.1 eV lower (about 14% of a typical barrier) in 24, and that much higher in 11. Only 10 of the lower ones were converged saddles that lead to the products, and those were at most 0.5 eV lower.", "As a test of the program alone, VASP made r²SCAN+rVV10 single points on the same structures for 1099 steps of smaller fragments without spin. Its barriers differed from our DFT code's by a mean 0.004 eV (0.6% of their mean size), and by at most 0.03."], "outcome": "The top is a saddle that was converged on DFT's forces, with a negative curvature along its mode. DFT relaxations from its two sides gave the structures before and after it. Those could stop at 0.05 eV/Å, so either may be a shelf and no true minimum.", "top_above_the_reactants_eV": {"rev-vdW-DF2": 0.15, "r²SCAN+rVV10": 0.15, "optB88-vdW": 0.19, "RPBE": 0.2, "range": "0.05 eV, 29% of their mean size (0.04 eV without RPBE)"}, "reaction_energy_eV": {"rev-vdW-DF2": -0.47, "r²SCAN+rVV10": -0.52, "optB88-vdW": -0.43, "RPBE": -0.41, "range": "0.11 eV, 24% of their mean size (0.09 eV without RPBE)", "signs": "agree"}, "rates": {"about": "By transition-state theory, at kT/h over the highest in free energy of the top and the two sides, with no tunnelling, diffusion or count of equivalent paths. Where two fragments meet, a constant is per site, and is to be multiplied by both coverages. The adsorbate's atoms vibrate harmonically on a rigid slab, with imaginary modes and those under 50 cm⁻¹ raised to that, which understates the entropy of what is loosely bound.", "°C": [200, 300, 400], "forward": {"rev-vdW-DF2_zero_point_change_to_the_top_eV": -0.11, "rev-vdW-DF2_prefactor_over_the_top_at_300_°C_per_s": "8.5e+12", "log10_rate_constant_per_s": {"rev-vdW-DF2": [12.4, 12.6, 12.7], "r²SCAN+rVV10": [12.5, 12.6, 12.7], "optB88-vdW": [12.0, 12.3, 12.4], "RPBE": [11.9, 12.2, 12.3], "range": [0.6, 0.4, 0.4], "range_without_RPBE": [0.5, 0.3, 0.3]}}, "backward": {"rev-vdW-DF2_zero_point_change_to_the_top_eV": -0.01, "rev-vdW-DF2_prefactor_over_the_top_at_300_°C_per_s": "1.1e+13", "log10_rate_constant_per_s": {"rev-vdW-DF2": [6.4, 7.6, 8.5], "r²SCAN+rVV10": [5.9, 7.2, 8.1], "optB88-vdW": [6.5, 7.6, 8.5], "RPBE": [6.5, 7.7, 8.5], "range": [0.6, 0.5, 0.4], "range_without_RPBE": [0.6, 0.4, 0.4]}}}, "in_rev-vdW-DF2": {"apart": {"CH2CHCHCH2O*": "C to 2 Ru (×2); H to 1 Ru (×2); C to 1 Ru; O to 2 Ru", "CH2CHCCH2O*": "C to 2 Ru (×2); H to 1 Ru; C to 1 Ru; O to 2 Ru", "H*": "H to 3 Ru"}, "along_the_path": {"before": {"eV_against_the_top_on_the_structures_mesh": -0.15, "parting_C6–H7_Å": 1.19, "bonded": "C to 2 Ru (×2); H to 1 Ru (×2); C to 1 Ru; O to 2 Ru"}, "top": {"eV_against_the_top_on_the_structures_mesh": 0.0, "parting_C6–H7_Å": 1.55, "bonded": "C to 2 Ru (×2); H to 1 Ru (×2); C to 1 Ru; O to 2 Ru"}, "after": {"eV_against_the_top_on_the_structures_mesh": -0.54, "parting_C6–H7_Å": 2.61, "bonded": "C to 2 Ru (×2); H to 1 Ru; C to 1 Ru; H to 3 Ru; O to 2 Ru"}}, "at_the_top": {"bonds_to_the_slab_Å": {"C1–Ru(s)": [2.14, 2.38], "H2–Ru(s)": [1.95], "C4–Ru(s)": [2.33], "C6–Ru(s)": [2.12, 2.13], "H7–Ru(s)": [1.67], "O11–Ru(s)": [2.07, 2.1]}, "own_bonds_Å": {"C1–H2": 1.16, "C1–C4": 1.47, "C4–C6": 1.44, "C6–C8": 1.51, "C8–O11": 1.43}, "bader_charge_e": -0.99, "bader_charges_e": {"C1": -0.24, "C4": -0.1, "C6": -0.27, "C8": 0.5, "O11": -0.98}, "work_function_eV": {"clean": 5.2, "with_it": 4.36}, "d_band_centre_of_the_bonded_atoms_when_clean_eV": -1.38, "largest_move_of_a_slab_atom_Å": 0.1, "wavenumbers_cm-1": "810i 150 199 219 294 340 366 382 430 449 501 565 596 655 821 905 944 966 1032 1057 1094 1166 1210 1305 1350 1368 1408 1822 2363 2879 2923 2985 3012", "structure_Å": "C1 0.00 0.00 1.71; H2 1.15 0.08 1.69; H3 -0.33 0.77 2.43; C4 -0.46 -1.36 1.99; H5 -1.19 -1.48 2.81; C6 0.22 -2.54 1.52; H7 1.73 -2.22 1.40; C8 0.21 -3.82 2.32; H9 1.13 -3.90 2.94; H10 -0.67 -3.84 3.00; O11 0.16 -4.98 1.50; Ru(s) 1.32 0.33 -0.24; Ru(s) -1.35 0.33 0.09; Ru(s) -1.35 -2.38 0.09; Ru(s) 1.40 -2.41 -0.23; Ru(s) 1.33 -5.12 -0.24; Ru(s) -1.35 -5.13 0.09"}}, "run_times": ["a search for a fragment's poses with the learned potential PET-MAD (67 atoms): 811 s on 16 vCPUs (Intel Xeon).", "a search for a step's saddles with the learned potential PET-MAD (67 atoms): 536 s on 16 vCPUs (Intel Xeon).", "rev-vdW-DF2 search for a saddle and its ends in our DFT code, with the learned potential PET-MAD choosing the steps (67 atoms): 436 s on 16 vCPUs (AMD EPYC).", "rev-vdW-DF2 relaxation of a slab in our DFT code (56 atoms): 27 s on 16 vCPUs (AMD EPYC).", "rev-vdW-DF2 single point on a slab in our DFT code, with a search for lower electronic states, 3 runs (56 to 67 atoms): 19 to 478 s each on 16 vCPUs (AMD EPYC, Intel Xeon).", "r²SCAN+rVV10 single point on a slab in our DFT code, with a search for lower electronic states, 2 runs (56 to 67 atoms): 134 to 184 s each on 16 vCPUs (AMD EPYC, Intel Xeon).", "optB88-vdW single point on a slab in our DFT code, with a search for lower electronic states, 2 runs (56 to 67 atoms): 45 to 108 s each on 16 vCPUs (AMD EPYC, Intel Xeon).", "RPBE single point on a slab in our DFT code, with a search for lower electronic states, 2 runs (56 to 67 atoms): 44 to 65 s each on 16 vCPUs (AMD EPYC, Intel Xeon).", "searches for saddles and their ends with a learned potential, and not DFT (67 atoms): 11 s on one shared H100.", "rev-vdW-DF2 force constants of an adsorbate by finite differences in our DFT code, 2 runs (67 atoms): 429 to 498 s each on 16 vCPUs (AMD EPYC, Intel Xeon)."]}